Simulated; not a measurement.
{"formula": "ZnMoO4", "space_group": "C2/c", "property": "Bader charges", "method": {"name": "r²SCAN+rVV10, with Bader's analysis of the density", "program": "our DFT code", "known_error": "In our tests on over 100 crystals, our DFT code's and VASP's mean charges of an element differed by 0.01 e in the median, and by about 0.3 e at most, in perchlorates, where our DFT code's match a calculation with all the electrons."}, "notes": ["Sites are numbered by element in the order of the structure's list, and are given only where an element's atoms differ by 0.05 e or more.", "A Bader charge is not an oxidation state: in a salt it's usually smaller, and in an alloy it also counts how the atoms share the space.", "Our own script averages the atoms' charges, and gives any maximum of the density on a bond between two like atoms of a non-metal or metalloid to those atoms.", "The remaining notes are on the crystal's structure and ground state.", "The gap in r²SCAN+rVV10 is typically 20 to 30% too narrow, by our tests."], "caution": "The crystal's structure or ground state is in some doubt; see the notes after the results.", "structure": {"cell": {"a": 6.372, "b": 12.316, "c": 4.742, "beta": 131.13}, "sites": [["Zn", "4e", 0, 0.1084, 0.25], ["Mo", "4e", 0, 0.5959, 0.25], ["O", "8f", 0.2309, 0.4558, 0.2437], ["O", "8f", 0.2248, 0.3205, 0.7548]], "relaxed_in": "r²SCAN+rVV10", "starting_structure": "a calculated one from the Alexandria database"}, "values": {"mean_charges_e": {"Zn": 1.44, "Mo": 2.81, "O": -1.06}, "charges_of_unlike_sites_e": {"O1": -1.15, "O2": -0.97}, "mean_basin_volumes_Å3": {"Zn": 9.5, "Mo": 9.0, "O": 12.9}}, "ground_state": {"method": "r²SCAN+rVV10", "program": "our DFT code", "energy_above_hull_meV_per_atom": 49, "magnetic_order": "none"}, "notes_on_the_results": {"notes": ["The remaining notes are on the crystal's structure and ground state.", "The crystal lies 49 meV per atom above another structure of this formula, one from the Materials Project in space group P2/c.", "Another structure of this formula, a measured one (COD 1528282) in space group P-1, lies 12 meV per atom below the crystal."]}, "run_times": {"this_property": ["Our DFT code, r²SCAN+rVV10 single point with Bader charges (12 atoms, 252 k-points): 10 s on 16 vCPUs (AMD EPYC)."]}}